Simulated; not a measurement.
{"formula": "Ni5Al", "space_group": "P-62m", "property": "plasma frequency and Fermi velocity", "method": {"name": "r²SCAN", "program": "The DFT code and BoltzTraP2 26.3.1", "known_error": "In our tests on 28 metals, its plasma frequencies missed the measured ones by 13% in the median and were mostly too high, most of all in the magnets Fe and FeSn, at 1.7 and 2.6 times the measured."}, "notes": ["BoltzTraP2 interpolated the bands from 1547 irreducible k-points. The sums over the Fermi surface are at 300 K, without spin–orbit coupling. The plasma frequency is Drude's, unscreened. All electrons are taken to have one mean free path λ, which isn't calculated. Correlations that make electrons heavier are left out.", "These are the figures of the magnetic order that is given, and can change much with that order.", "The remaining notes are on the crystal's structure and ground state.", "r²SCAN can give a metal moments that are too large, or that the real one lacks, and can choose the wrong order."], "caution": "The crystal's structure or ground state is in some doubt; see the notes after the results.", "values": {"plasma_frequency_eV": 5.03, "rms_fermi_velocity_1e5_m_per_s": 3.29, "resistivity_times_mean_free_path_1e-16_ohm_m2": 7.99, "lowest_plasma_frequency_eV": 4.96, "highest_plasma_frequency_eV": 5.06, "resistivity_times_mean_free_path_along_best_axis_1e-16_ohm_m2": 6.73, "resistivity_times_mean_free_path_along_worst_axis_1e-16_ohm_m2": 8.82, "spin_polarisation_of_current_percent": 56}, "structure": {"cell": {"a": 4.313, "c": 4.034}, "sites": [["Ni", "2c", "1/3", "2/3", 0], ["Ni", "3g", 0.3427, 0, 0.5], ["Al", "1a", 0, 0, 0]], "relaxed_in": "r²SCAN", "starting_structure": "a calculated one from the Alexandria database"}, "ground_state": {"method": "r²SCAN", "program": "dft", "energy_above_hull_meV_per_atom": 57, "magnetic_order": "ferromagnetic"}, "notes_on_the_results": {"notes": ["The plasma frequency is 5.06 eV in the ab plane and 4.96 along c, with a root mean square of 5.03.", "The resistivity times λ is 8.82 × 10⁻¹⁶ Ω m² in the ab plane and 6.73 along c, with a harmonic mean of 7.99.", "The mean plasma frequency is 4.44 eV for the majority spin and 2.36 eV for the minority spin, which add in squares. In these sums the two spins have 0.23 and 0.74 states per eV and atom, with root-mean-square velocities of 5.94 and 1.77 × 10⁵ m/s. With one relaxation time, the current's spin polarisation is 56%, in favour of the majority spin.", "The remaining notes are on the crystal's structure and ground state.", "Another structure of this formula, one from Alexandria in space group Cmmm, lies 40 meV per atom below the crystal."]}, "run_times": {"this_property": ["r²SCAN single point with band energies (6 atoms, 12×12×12 k-mesh, bands at 112 k-points, spin-polarised): 45 s on 4 vCPUs (Intel Xeon).", "r²SCAN single point with band energies, 8 runs (6 atoms, 12×12×12 k-mesh, spin-polarised): from 11 s (bands at 320 k-points) to 40 s (bands at 516 k-points) on 16 vCPUs, summing to 3.9 min.", "BoltzTraP2, band interpolation and Boltzmann transport, 4 runs (6 atoms): from 17 s (14 bands, 112 irreducible k-points) to 37 s (15 bands, 1,547 irreducible k-points) on 4 vCPUs (AMD EPYC), summing to 89 s.", "Together these used 71 vCPU-minutes."]}}